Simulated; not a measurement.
{"formula": "PbWO4", "space_group": "I4_1/a", "property": "relaxed structure and ground state", "method": {"name": "vdW-DF2", "program": "VASP 6.6.1", "in_general": "The crystal is relaxed with density functional theory in VASP, a plane-wave PAW code, using vdW-DF2, a nonlocal van der Waals functional, with spin. DFT starts from a learned potential's guess (PET-MAD or PET-OMat) where that lies near the starting structure, and from the starting structure too where the guess goes far. A few collinear magnetic orders are tried wherever a moment survives, and the relaxation keeps the starting symmetry unless such an order lowers it. All this is at 0 K, for perfectly ordered crystals, without zero-point energy, spin–orbit coupling or a Hubbard U. VASP gives the energies, forces and stresses, and our own optimiser moves the atoms and the cell, with the stress corrected for the finite cutoff.", "caveats": ["Spin–orbit coupling, which is left out, may narrow this gap. In our tests on 186 insulators with lead, pooled over methods from PBE and r²SCAN to hybrids and G₀W₀, it took 0.3 eV off the gap in the median, and up to 1.4."]}, "values": {"volume_Å3_per_atom": 16.41, "density_g_per_cm3": 7.67, "formation_energy_eV_per_atom": -2.295, "band_gap_eV": 3.41, "least_direct_gap_eV": 3.47, "magnetic_order": "none"}, "structure": {"origin_choice": 2, "cell": {"a": 5.617, "c": 12.488}, "sites": [["Pb", "4a", 0, 0.25, 0.125], ["W", "4b", 0, 0.25, 0.625], ["O", "16f", 0.1367, 0.0166, 0.7057]], "relaxed_in": "vdW-DF2", "starting_structure": "a measured one from the Crystallography Open Database", "before_relaxation": {"space_group": "I4_1/a", "origin_choice": 2, "cell": {"a": 5.432, "c": 12.048}, "sites": [["Pb", "4a", 0, 0.25, 0.125], ["W", "4b", 0, 0.25, 0.625], ["O", "16f", 0.1416, 0.0158, 0.7092]]}}, "measured": ["Measured at 290 K: a = 5.432 Å and c = 12.048 Å (Chipaux et al., Journal of Alloys and Compounds, 2001; COD 9009813). The relaxed volume is 10.8% larger. In the measured cell, the relaxed fractional coordinates put every atom within 0.05 Å of its measured place."], "notes_on_the_results": {"notes": ["Relaxed PbWO₄: space group I4_1/a, 12 atoms in the primitive cell, 16.41 Å³ per atom, 7.67 g/cm³", "Neighbours: Pb has 8 O (4 at 2.70 and 4 at 2.72 Å) [PbO₈ triangular dodecahedron]. W has 4 O at 1.82 Å [WO₄ tetrahedron]. O has 1 W at 1.82 Å and 2 Pb at 2.70 and 2.72 Å. The shortest Pb–W distance is 3.97 Å.", "Formation energy: −2.295 eV per atom, from fcc Pb (space group Fm-3m), bcc W (space group Im-3m) and O₂ molecules.", "Magnetism: no moments survive from a start with parallel spins.", "Band gap (vdW-DF2): 3.41 eV, indirect, from a point near k = (0.36, 0.35, 0) to a point near k = (0.47, 0.02, 0). The least direct gap is 3.47 eV, at a point near k = (0.46, 0.04, 0). Spin–orbit coupling, which is left out, may narrow this gap. In our tests on 186 insulators with lead, pooled over methods from PBE and r²SCAN to hybrids and G₀W₀, it took 0.3 eV off the gap in the median, and up to 1.4. Here k is in the reciprocal axes of the conventional cell."]}, "run_times": {"this_calculation": ["VASP, vdW-DF2 single point (12 atoms, 32 k-points, spin-polarised, light settings): 68 s on 16 vCPUs (AMD EPYC).", "The learned potential PET-OMat, finite-difference Hessian to precondition DFT's relaxation, 2 runs (12 atoms): 10 s each on 4 vCPUs (AMD EPYC).", "VASP, vdW-DF2 relaxation, 2 runs (12 atoms): 2.7 min (128 k-points, 3 steps) and 2.9 min (32 k-points, 5 steps) on 16 vCPUs (AMD EPYC).", "VASP, vdW-DF2 single point with band energies (12 atoms, 4×4×4 k-mesh, bands at 66 k-points): 1.7 min on 16 vCPUs (AMD EPYC).", "Together these used 2.3 vCPU-hours."]}}